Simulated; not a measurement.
{"property": "how strain changes a hop's barrier", "host": "wurtzite ZnO", "formula": "ZnO", "defect": "Na on a site of Zn paired with a vacancy of Zn", "symbol": "Na_Zn–v_Zn", "method": "Plane-wave PAW DFT, in a supercell of 140 sites with one k-point away from Γ, Gaussian smearing of 0.01 eV and no symmetry, at 0 K and without vibrations, dispersion or spin–orbit coupling. The starts are the lowest form and the highest saddle of the lowest path for long-range travel that a search with elastic bands had found in r²SCAN, without strain and with an older build. That path keeps the vacancy within 4.6 Å of the guest. r²SCAN relaxed the atoms to 0.005 eV/Å without strain, and to 0.01 at each strain of the series. The saddle, to twice those forces, came from a minimum-mode search that tested its curvature and order once but not its ends, and was mostly followed by relaxations across that mode and our own Newton steps along it. HSE06 and PBEsol each moved the atoms again, without strain. Each method has its own lattice and elastic constants, and its cutoff's middle is 570 eV in r²SCAN, 510 eV in HSE06 and 510 eV in PBEsol. Each relaxed cell was searched for lower electronic states. A strained one starts from the unstrained structure and magnetic order, so another form may come lower under strain. Dipoles come from the stress less the perfect supercell's, averaged over the defect's own symmetry. Charged formation energies have Kumagai and Oba's correction, with r²SCAN's static permittivity and its slope in the strain. Their dipoles take the band edge's own slope, in place of the program's estimated offset. A barrier is a plain difference of energies.", "known_error": "This kind missed its check against measurements. The main methods missed five measured migration volumes, all small, by 93% of their mean size on average. Only one was in a host with a gap, germanium, where r²SCAN has the right sign but over twice the size. No saddle's anisotropy was checked. A migration volume can depend on the supercell's size, mostly in oxides and Ge. In r²SCAN a larger supercell changed 13 of 77 migration volumes by over 10% and 0.5 Å³, with a median of 19% among those. Ten of them were among the 32 in oxides, and two among the five in Ge.", "definitions": "Strain and stress are positive in tension. The conventional cell's a lies along x and its b in the plane of x and y, and tensors are listed as xx, yy, zz, yz, xz and xy. The elastic dipole is minus the formation energy's slope in the strain, with the atoms' chemical potentials fixed. The relaxation volume is that energy's slope in the pressure, where 1 Å³ is 6.24 meV/GPa. It's the crystal's change of volume at a fixed number of sites. An atom's listed neighbours are only its nearest, and may leave out bonds that are over about a tenth longer. So these volumes and the series leave out the new site that a vacancy's atom may take elsewhere, which its formation volume and enthalpy would include. A charged defect's values depend on where its electrons go, and have the Fermi level tied to the valence band's top unless they name the conduction band. Where a strain splits either edge, dipoles and slopes take its mean. The barrier is the saddle's energy over the lowest form's, which needn't lie beside it, and leaves out the defect's formation. The migration dipole is the saddle's less the mean over the lowest form's orientations, and a positive migration volume means that pressure raises the barrier. Under biaxial strain the crystal is a film on the named plane with a free face, and under uniaxial stress a bar along the named direction with free sides, both by linear elasticity. Slopes are for the printed orientation under each equivalent plane or direction. The series takes at each sign the one that lowers the energy most, as if the defect could turn, and does so for the form and the saddle separately, so it gives the easiest copy of this hop, which needn't be enough for long-range travel. The barrier's slopes hold only while a strain splits the lowest form's orientations by less than kT.", "notes": ["The guest and the vacancy have formal charges of one sign, so the pair may not stay together.", "Another path's top lay within 0.15 eV of this saddle, and could come lower under strain.", "At the charge -3: In the search this pair lay above its separated parts at every Fermi level, so it isn't bound, and would last only while they can't move.", "This charge needn't be the stable one at a given Fermi level.", "Without strain, one such path runs only within one plane, or any equivalent one, and the search found none as low that spreads further.", "In r²SCAN the correction for the charge's images gives +4 Å³ of the relaxation volume of the lowest form, which is less sure for that.", "In r²SCAN the correction for the charge's images gives +4 Å³ of the relaxation volume of the saddle, which is less sure for that."], "host_crystal": {"space_group": "P6_3mc", "a_b_c_Å": {"r²SCAN": [3.236, 3.236, 5.211], "HSE06": [3.249, 3.249, 5.221], "PBEsol": [3.23, 3.23, 5.213]}, "volume_per_atom_Å3": {"r²SCAN": 11.81, "HSE06": 11.94, "PBEsol": 11.77}, "bulk_modulus_GPa": {"r²SCAN": 150, "HSE06": 145, "PBEsol": 145}, "elastic_constants_in_r²SCAN_GPa": {"C11": 210, "C12": 130, "C13": 113, "C33": 222, "C44": 38, "C66": 40}, "band_gap_eV": {"r²SCAN": 1.26, "HSE06": 2.52, "PBEsol": 0.72}, "gap_under_pressure_meV_per_GPa": {"r²SCAN": 10.3, "HSE06": 16.1, "PBEsol": 9.9}}, "lowest_form": {"charge": -3, "net_spin_μB": 0, "structure_in_r²SCAN": {"point_group_within_0.1_Å": "m", "in_words": "One Na has 4 O at 2.18 to 2.20 Å, and lies on a site of Zn, which in the perfect crystal has 4 neighbours at a mean 1.97 Å. A site of Zn, which in the perfect crystal has 4 neighbours at a mean 1.97 Å, is empty, with 3 O at 2.16 to 2.18 Å and 1 O at 2.34 Å from its middle. The host's other largest moves are O by 0.36 Å.", "nearest_atoms_Å": ["Na -1.59 -0.93 -1.29", "O -0.17 1.97 0.63", "O 1.60 -1.14 0.61", "O 3.39 1.97 0.61", "O 0.16 -1.98 -2.04", "O -1.62 1.13 -2.02", "O -3.40 -1.95 -1.98", "O -1.65 -0.95 0.91", "O 1.60 0.91 3.63"]}, "Bader_charges_and_volumes_in_r²SCAN": "Na +0.85 e and 7.7 Å³; the perfect host's O -1.29 e and 13.1 Å³; the perfect host's Zn +1.29 e and 10.5 Å³", "elastic_dipole_eV": {"r²SCAN": [5.7, 5.7, 5.4, 0.1, 0.1, 0.0], "HSE06": [8.1, 8.1, 8.4, 0.1, 0.1, 0.0], "PBEsol": [5.6, 5.6, 5.8, 0.1, 0.1, 0.0]}, "relaxation_volume_Å3": {"r²SCAN": 5.9, "HSE06": 9.1, "PBEsol": 6.3}, "relaxation_volume_with_the_Fermi_level_at_the_conduction_band_Å3": {"r²SCAN": 1.0, "HSE06": 1.3, "PBEsol": 1.5}}, "saddle": {"charge": -3, "net_spin_μB": 0, "structure_in_r²SCAN": {"point_group_within_0.1_Å": "1", "in_words": "One Na has 4 O at 2.16 to 2.23 Å and 2 Zn at 3.10 to 3.11 Å, and lies on a site of Zn, which in the perfect crystal has 4 neighbours at a mean 1.97 Å. One Zn lies between the sites, with 1 O at 1.85 Å and 2 O at 2.05 to 2.12 Å. A site of Zn, which in the perfect crystal has 4 neighbours at a mean 1.97 Å, is empty, with 1 O at 1.86 Å and 3 O at 2.09 to 2.21 Å from its middle. A site of Zn, which in the perfect crystal has 4 neighbours at a mean 1.97 Å, is empty, with 4 O at 1.93 to 2.11 Å from its middle. The host's other largest moves are O by 0.31 Å.", "nearest_atoms_Å": ["Na -1.79 -0.46 1.80", "Zn 0.52 0.45 -0.34", "O 1.65 -0.47 -1.48", "O 0.08 -1.28 1.11", "O -0.22 2.21 -1.27", "O 1.35 1.33 1.32", "O -1.87 -0.32 -1.32", "O 3.19 2.42 -1.36", "O -3.60 -1.51 1.18", "O -1.85 1.66 1.23", "O -0.17 -3.49 -1.42", "O -1.79 -0.47 4.03", "Zn -0.14 -3.08 1.68", "Zn -3.34 -1.39 -0.73"]}, "Bader_charges_and_volumes_in_r²SCAN": "Na +0.85 e and 7.7 Å³; Zn +1.31 e and 10.7 Å³", "elastic_dipole_eV": {"r²SCAN": [4.0, -2.5, 2.5, 1.9, -0.3, -2.8], "HSE06": [6.7, -0.4, 5.5, 1.9, -0.5, -3.0], "PBEsol": [3.9, -2.3, 2.7, 1.8, -0.3, -2.6]}, "relaxation_volume_Å3": {"r²SCAN": 1.4, "HSE06": 4.4, "PBEsol": 1.6}, "relaxation_volume_with_the_Fermi_level_at_the_conduction_band_Å3": {"r²SCAN": -3.5, "HSE06": -3.4, "PBEsol": -3.2}}, "hop": {"largest_moves_between_its_ends": "Zn by (1.6, 2.7, 0.0) Å", "barrier_eV": {"r²SCAN": 1.16, "HSE06": 1.29, "PBEsol": 1.12}, "migration_dipole_eV": {"r²SCAN": [-1.7, -8.2, -2.9, 1.9, -0.3, -2.8], "HSE06": [-1.5, -8.5, -2.9, 1.9, -0.5, -3.0], "PBEsol": [-1.8, -7.9, -3.1, 1.8, -0.3, -2.6]}, "migration_volume_Å3": {"r²SCAN": -4.5, "HSE06": -4.7, "PBEsol": -4.7}, "slopes_of_the_barrier": {"meV_per_%_of_biaxial_strain": {"(0 0 1)": {"r²SCAN": 70, "HSE06": 72, "PBEsol": 66}}, "meV_per_%_of_strain_under_uniaxial_stress": {"[1 0 0]": {"r²SCAN": -29, "HSE06": -30, "PBEsol": -28}, "[1 1 0]": {"r²SCAN": 78, "HSE06": 83, "PBEsol": 74}, "[0 1 0]": {"r²SCAN": 7, "HSE06": 8, "PBEsol": 7}}}, "classical_rates_with_an_assumed_prefactor_of_1e13_per_s": {"at_400_°C": {"log10_of_hops_per_s": {"r²SCAN": 4.3, "HSE06": 3.3, "PBEsol": 4.6}, "factor_at_1_GPa_of_pressure": {"r²SCAN": 1.6, "HSE06": 1.7, "PBEsol": 1.7}, "range_of_the_methods_in_decades": 1.3}}}, "agreement_of_the_methods": "Each of the defect's volumes and slopes has 3 methods. Of the 9 that aren't close to zero, they agree on every sign, and their range is a median 11% of the largest size.", "series_in_r²SCAN": {"hydrostatic_pressure": {"volume_change_%": [-1.5, 0.0, 1.5], "pressure_GPa": [2.33, 0.0, -2.17], "lowest_form": {"mean_distance_from_Na_to_its_4_nearest_O_Å": [2.17, 2.187, 2.205], "mean_distance_from_an_empty_site_of_Zn_to_its_neighbours_Å": [2.165, 2.212, 2.263]}, "saddle": {"mean_distance_from_Na_to_its_4_nearest_O_Å": [2.177, 2.19, 2.204], "mean_distance_from_an_empty_site_of_Zn_to_its_neighbours_less_any_that_has_left_its_site_Å": [2.031, 2.055, 2.079]}, "barrier_eV": [1.103, 1.165, 1.23]}, "biaxial_strain_on_(0 0 1)": {"strain_%": [-2.0, -1.0, 0.0, 1.0, 2.0], "stress_GPa": [-4.6, -2.27, 0.0, 2.19, 4.27], "volume_change_per_unit_strain": 0.98, "lowest_form": {"mean_distance_from_Na_to_its_4_nearest_O_Å": [2.166, 2.176, 2.187, 2.2, 2.214], "mean_distance_from_an_empty_site_of_Zn_to_its_neighbours_Å": [2.14, 2.172, 2.212, 2.251, 2.285]}, "saddle": {"mean_distance_from_Na_to_its_4_nearest_O_Å": [2.17, 2.18, 2.19, 2.201, 2.213], "mean_distance_from_an_empty_site_of_Zn_to_its_neighbours_less_any_that_has_left_its_site_Å": [2.018, 2.037, 2.055, 2.074, 2.092]}, "barrier_eV": [1.034, 1.097, 1.165, 1.238, 1.315]}, "uniaxial_stress_along_[1 0 0]_unless_another_is_named": {"strain_%": [-1.0, 0.0, 1.0], "stress_GPa": [-1.21, 0.0, 1.18], "volume_change_per_unit_strain": 0.26, "lowest_form": {"mean_distance_from_Na_to_its_4_nearest_O_Å": [2.184, 2.187, 2.191], "mean_distance_from_an_empty_site_of_Zn_to_its_neighbours_Å": [2.201, 2.212, 2.224]}, "saddle": {"direction": ["[1 1 0]", null, "[1 0 0]"], "mean_distance_from_Na_to_its_4_nearest_O_Å": [2.189, 2.19, 2.195], "mean_distance_from_an_empty_site_of_Zn_to_its_neighbours_less_any_that_has_left_its_site_Å": [2.051, 2.055, 2.063]}, "barrier_eV": [1.091, 1.165, 1.132]}}, "run_times": ["r²SCAN relaxation and search for lower states of the perfect supercell, in the DFT code (140 atoms): 112 s on 8 vCPUs (AMD EPYC).", "r²SCAN relaxation and search for lower states, in the DFT code (139 atoms): 525 s on 8 vCPUs (Intel Xeon).", "r²SCAN relaxations and searches for lower states under strain of the perfect supercell, in the DFT code, 4 runs (140 atoms): 156 to 310 s each on 8 vCPUs (AMD EPYC).", "r²SCAN relaxations and searches for lower states under strain, in the DFT code (139 atoms): 2,510 s on 8 vCPUs (Intel Xeon).", "r²SCAN saddle search and search for lower states, in the DFT code (139 atoms): 721 s on 8 vCPUs (Intel Xeon).", "r²SCAN saddle searches and searches for lower states under strain, in the DFT code (139 atoms): 1,297 s on 8 vCPUs (Intel Xeon).", "HSE06 relaxation and search for lower states of the perfect supercell, in the DFT code (140 atoms): 24 s on one H200.", "HSE06 relaxation and search for lower states, in the DFT code (139 atoms): 42 s on one H100.", "HSE06 saddle search and search for lower states, in the DFT code (139 atoms): 38 s on one H100.", "PBEsol relaxation and search for lower states of the perfect supercell, in the DFT code (140 atoms): 54 s on 8 vCPUs (AMD EPYC).", "PBEsol relaxation and search for lower states, in the DFT code (139 atoms): 91 s on 8 vCPUs (Intel Xeon).", "PBEsol saddle search and search for lower states, in the DFT code (139 atoms): 316 s on 8 vCPUs (Intel Xeon)."]}